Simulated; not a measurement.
{"fragment": "AlH3(N(CH3)3)", "formula": "AlC3H12N", "covered_by": "Al*, 19 in the cell, or 16.4 a nm²", "face": "Al₃Sc(111)", "about": "Part of a network of reactions for the thermal atomic layer deposition of Al3Sc on itself. The slab was cut from the crystal at rev-vdW-DF2's lattice (a = 4.094 Å), and is 7.3 Å thick, with its lowest 50% of atoms held and Al and Sc outermost. In rev-vdW-DF2 it had the lowest surface energy of 9 endings of 5 low-index faces that aren't polar, each in its smallest cell, at chemical potentials midway between those of the film's equilibria with its two neighbouring solids. In rev-vdW-DF2's tests of this slab with Cl, CO and an adatom, a finer k-mesh than the energies' moved an energy of adsorption by up to 0.03 eV (2.3%), a wider cell (where the site was the same) by 0.04 eV (2.8%), and more held layers by 0.11 eV (7.6%), where the percentages are of those energies' mean size.", "method": "Plane-wave PAW DFT in our DFT code. rev-vdW-DF2 made the structures and vibrations, from starts that learned potentials proposed, and r²SCAN+rVV10, optB88-vdW and RPBE are single points on those structures. optB88-vdW is close kin to rev-vdW-DF2, so their agreement shows little. RPBE has no dispersion, so it binds large fragments too weakly, to the slab and to each other. A star marks what is adsorbed. Energies are electronic, with no zero-point energy unless they say so. PET-MAD ran with D3 dispersion. The slab is Al48Sc16, with its lowest 32 atoms held, in a cell of 1.16 nm² by 30 Å, with a dipole correction. Its k-mesh is 2×2 shifted for structures and 3×3 shifted for energies, which are extrapolated from a Gaussian smearing of 0.2 eV. Each energy had a search for lower electronic states. rev-vdW-DF2's also tested for a magnet, and the other methods have spin only where it found one. In a bond or a structure the slab's atoms are marked (s) and the layer's (l), and z is from the slab's highest atom under the layer alone. Atoms count as bonded within 1.22 times the sum of their covalent radii plus 0.1 Å, and hollows of different stacking aren't told apart. Wavenumbers are with the slab held still, so by the reduced mass the stretch of a bond to one of its atoms is too low, by up to about half where that atom is much the lighter. The layer is held still too, so the stretch of a heavy atom's bond to one of its light atoms can be several times too low. The layer serves as the surface. Its atoms stay near their places in the lowest arrangement found in which all touch the slab, and none of the slab's moves by over about 1.8 Å. Each energy is taken against that layer alone. Whatever the equation names is added to the whole layer. Whether such a layer would form, or last at a process's temperature, isn't tested here.", "the_layer_alone_in_rev-vdW-DF2": {"copies_by_their_bonds": {"Al to 2 Al and 1 Sc": 5, "Al to 1 Al": 5, "Al to 1 Al and 1 Sc": 4, "Al to 1 Sc": 2, "Al to 3 Al": 2, "Al to 2 Al": 1}, "contacts_of_bonding_length_between_copies": {"Al–Al": 57}}, "known_errors": ["Against 9 binding energies of H, O and small molecules on Ru, Rh and Ir, derived from measurements, the mean absolute error was 0.33 eV (29% of the mean size) in rev-vdW-DF2, 0.49 (43%) in r²SCAN+rVV10, 0.33 (29%) in optB88-vdW and 0.29 (25%) in RPBE. In rev-vdW-DF2, all of them were too strong. RPBE's error is mostly that of NH₃ and two alkanes, which it binds too weakly or not at all. In rev-vdW-DF2, 7 differences between them of over 0.2 eV (0.61 on average) were 25% off, and 100% had the right sign. So rev-vdW-DF2 missed our pass mark (0.2 eV and 25%, with differences under 50% off and 85% right in sign). Trends between faces are barely tested. No measured case had a halogen, a precursor or a large ligand, or was on Mo or a compound.", "In all 26 whole reactions that were checked against tabulated enthalpies (of metal halides, carbonyls and RuO₄), all four methods put the way from the gaseous precursor to the film too far uphill, by a mean 1.6 to 1.9 eV a molecule (47% to 57% of the mean size). Their spread doesn't show this error, and how it's shared among the steps is unknown.", "That check is of clean faces. Among spectators only two values were checked, water's binding among O on Ru and CO's barrier to burning among O on Rh (with 0.44 of a layer, against the measured 0.5), and the mean absolute error was 0.18 eV (20% of the mean size) in rev-vdW-DF2, 0.33 (37%) in r²SCAN+rVV10, 0.18 (21%) in optB88-vdW and 0.27 (30%) in RPBE. These are too few for a pass.", "A lower arrangement may exist. A fragment that is no step's reactant has seldom had such a start.", "Of 161 random states and tops on covered faces, a search twice as long from another seed found one lower by over 0.1 eV for 29 (18%), by 1.12 eV at most, and only a higher one for 25. It found one for 1 of the 2 that had none.", "In 14 random cases with no spin in the narrower cells, VASP's r²SCAN+rVV10 gave the saddles' heights over their two ends within 0.008 eV of this program's on average (1.0% of their mean size), and 0.04 eV at worst."], "search": "The learned potential PET-MAD relaxed 112 starts, and then 96 changes to the lowest. The starts brought the free molecule down onto the layer, and as that could bond its centre to the surface, 72 more were docked. Another learned potential relaxed the lowest again, with more starts. DFT relaxed 5 of the proposed structures.", "reaction": "AlH3(N(CH3)3)(g) → AlH3(N(CH3)3)*", "its_energy_eV": {"covered": {"rev-vdW-DF2": -1.26, "r²SCAN+rVV10": -1.27, "optB88-vdW": -1.31, "RPBE": -0.49, "range": "0.82 eV, 76% of their mean size (0.05 eV without RPBE)", "signs": "agree"}, "clean": {"rev-vdW-DF2": -1.5, "r²SCAN+rVV10": -1.63, "optB88-vdW": -1.5, "RPBE": -0.69}}, "rise_from_the_clean_face_eV": {"rev-vdW-DF2": 0.25, "r²SCAN+rVV10": 0.36, "optB88-vdW": 0.19, "RPBE": 0.21, "range": "0.17 eV, 67% of their mean size (0.17 eV without RPBE)", "signs": "agree"}, "in_rev-vdW-DF2": {"bonded": "Al to 4 Al; H to 1 Al (×2)", "bonded_on_the_clean_face": "Al to 2 Al and 1 Sc; H to 1 Sc; H to 1 Al", "bonds_to_the_slab_Å": {"Al1–Al(l)": [2.77, 2.8, 2.94, 2.98], "H15–Al(l)": [1.69], "H17–Al(l)": [1.72]}, "own_bonds_Å": {"Al1–N6": 2.11, "C2–N6": 1.49, "N6–C7": 1.49, "N6–C11": 1.49, "Al1–H15": 1.89, "Al1–H16": 1.6, "Al1–H17": 1.86}, "bader_charge_e": -0.68, "bader_charges_e": {"Al1": 1.7, "C2": 0.29, "N6": -1.11, "C7": 0.27, "C11": 0.29}, "work_function_eV": {"the_layer_alone": 4.2, "with_it": 3.1}, "wavenumbers_cm-1": "35 47 58 90 143 161 243 246 260 288 301 317 412 416 459 492 536 623 677 801 862 925 973 981 1033 1081 1083 1210 1223 1224 1381 1386 1395 1421 1428 1429 1432 1447 1452 1460 1507 1803 2921 2923 2928 2997 3001 3016 3041 3045 3051", "structure_Å": "Al1 0.00 0.00 4.93; C2 1.47 -1.99 6.63; H3 1.87 -2.40 5.69; H4 2.09 -1.14 6.94; H5 1.48 -2.77 7.41; N6 0.07 -1.52 6.40; C7 -0.75 -2.70 6.02; H8 -0.72 -3.45 6.84; H9 -1.79 -2.39 5.84; H10 -0.35 -3.15 5.10; C11 -0.47 -0.93 7.65; H12 -0.46 -1.69 8.45; H13 -1.49 -0.59 7.47; H14 0.15 -0.07 7.94; H15 1.88 0.14 5.02; H16 -0.19 1.35 5.78; H17 -1.83 -0.34 4.83; Al(l) 0.30 1.10 2.18; Al(l) 0.41 -1.46 2.62; Al(l) 2.55 0.20 3.47; Al(l) -2.12 -0.37 3.14"}, "doubts": ["Some of these results are doubtful; see the notes after them."], "notes_on_the_results": {"doubts": ["AlH3(N(CH3)3)* moves an atom of the slab or the layer by 1.24 Å, so it doesn't simply lie on the face as that was cut.", "In rev-vdW-DF2 2 of 5 starts of AlH3(N(CH3)3)* on the clean face didn't stay as they were. The lowest of those became AlH2(N(CH3)3)* + H*, 0.21 eV below the given state, which may be short-lived.", "On PET-MAD 14 of 112 starts of AlH3(N(CH3)3)* on the clean face broke up, so it may split as it lands. Its state is only the lowest that stayed whole."]}, "run_times": ["a search for a fragment's layers with the learned potential PET-MAD (84 atoms): 1,716 s on 16 vCPUs (AMD EPYC).", "anneals by molecular dynamics, and relaxations with a learned potential, and not DFT (83 atoms): 96 s on one shared H100.", "relaxations with a learned potential, and not DFT, 2 runs (83 to 100 atoms): 1 to 33 s each on one shared H100.", "rev-vdW-DF2 relaxation of a slab in our DFT code, 10 runs (83 to 100 atoms): 60 to 830 s each on 16 vCPUs (AMD EPYC, Intel Xeon).", "rev-vdW-DF2 single point on a slab in our DFT code, with a search for lower electronic states, 5 runs (83 to 100 atoms): 35 to 584 s each on 16 vCPUs (AMD EPYC, Intel Xeon).", "a search for a fragment's poses with the learned potential PET-MAD (100 atoms): 3,195 s on 16 vCPUs (Intel Xeon).", "r²SCAN+rVV10 single point on a slab in our DFT code, with a search for lower electronic states, 2 runs (83 to 100 atoms): 339 to 385 s each on 16 vCPUs (Intel Xeon).", "optB88-vdW single point on a slab in our DFT code, with a search for lower electronic states, 2 runs (83 to 100 atoms): 35 to 50 s each on 16 vCPUs (AMD EPYC, Intel Xeon).", "RPBE single point on a slab in our DFT code, with a search for lower electronic states, 2 runs (83 to 100 atoms): 35 to 67 s each on 16 vCPUs (AMD EPYC, Intel Xeon).", "rev-vdW-DF2 force constants of an adsorbate by finite differences in our DFT code, 3 runs (100 atoms): 361 to 1,105 s each on 16 vCPUs (AMD EPYC, Intel Xeon)."]}